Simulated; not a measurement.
{"formula": "Cu2CdSiSeS3", "space_group": "Cm", "property": "point defect", "of": {"defect": "N on Se's site"}, "method": {"name": "r²SCAN supercell at one k-point, searched from several starting structures in PBEsol, corrected for its size, and set against HSE06's band edges", "program": "VASP 6.6.1, with our DFT code for the band edges and the permittivity, and pydefect 0.10.1 for the correction", "known_error": "Twenty-four acceptors' levels were 0.26 eV from measured ones on average, and mostly too deep, and localised holes were up to 0.8 eV too deep; formation energies were 0.5 eV off for Schottky and Frenkel pairs, nearly all in halides, and a like calculation of neutral oxygen vacancies was 0.8 eV off."}, "notes": ["Charges from +1 to −1 were calculated, in a supercell of 48 atoms whose images lie 10.1 Å apart. There, at one mean-value k-point, away from Γ, VASP relaxed eight defect structures with PBEsol, and then, with r²SCAN, the best at each charge that the defect held. A relaxation stops, often at its first step in the second functional, once it is predicted to gain under 4 meV more in the first or 8 meV in the second, and that gain is counted. One that runs out of steps may have up to 50 meV left. The size correction (after Kumagai and Oba) uses a static permittivity of 9.2 to 10.3 by axis.", "N₂ is taken as no richer than at 1000 K and 1 bar, and all else is at 0 K.", "Only the nearest neighbours are listed, so longer bonds may be left out.", "The remaining notes are on the crystal's structure and ground state.", "r²SCAN puts Cu's and Ag's filled d levels too high, so such a compound's gap is typically 0.6 to 1.1 eV too narrow, and can close."], "caution": "Some of these results are doubtful; see the notes after them.", "structure": {"cell": {"a": 7.823, "b": 7.805, "c": 6.473, "beta": 126.49}, "sites": [["Cu", "4b", 0, 0.2357, 0], ["Cd", "2a", 0.4908, 0, 0.4784], ["Si", "2a", 0.9813, 0, 0.4806], ["Se", "2a", 0.3443, 0, 0.7537], ["S", "2a", 0.8945, 0, 0.7394], ["S", "4b", 0.3595, 0.2823, 0.2265]], "relaxed_in": "r²SCAN", "starting_structure": "a calculated one from the Open Quantum Materials Database"}, "values": {"host_band_gap_eV": 2.09, "stable_charges": [0, -1], "further_charges_may_be_stable": true, "transition_levels": [{"charges": "0/-1", "above_valence_band_eV": 0.56, "below_conduction_band_eV": 1.53, "kind": "hole localised at the defect"}], "formation_energy_with_fermi_level_at_valence_band_top_eV": {"0": 3.11, "-1": 3.67}, "formation_energy_with_fermi_level_in_mid_gap_eV": 2.62, "growth_for_these_energies": {"favours_the_defect": "most", "chemical_potentials_from_elements_at_0_K_eV": {"N": -2.03, "Se": -0.74}, "in_equilibrium_with": ["the phases into which the crystal would decompose, in its place", "solid CdSe from the Materials Project", "solid Cu₄Si from our own calculations", "solid SiS₂ from the Materials Project", "solid Cu₅Si₂S₇ (structure by analogy)", "solid Si₃N₄ from the Materials Project", "solid Cu₂CdSiS₄ from the Materials Project"]}, "unpaired_electrons": {"0": 1, "-1": 0}, "capture_of_a_carrier": {"charge_before": 0, "captures": "electron", "zero_phonon_line_eV": 1.53, "relaxation_energy_eV": 0.17, "mean_phonon_energy_meV": 46, "huang_rhys_factor": null, "classical_barrier_to_nonradiative_capture_eV": 2.7, "emission_peak_if_radiative_eV": 1.36, "emission_width_at_300_K_eV": 0.25}}, "ground_state": {"method": "r²SCAN", "program": "our DFT code", "energy_above_hull_meV_per_atom": 14, "magnetic_order": "none"}, "notes_on_the_results": {"notes": ["Aligned by the mean electrostatic potential, HSE06's valence-band top lies 0.71 eV below r²SCAN's, and its conduction-band bottom 0.12 eV above r²SCAN's, whose gap is 1.25 eV with the supercell's settings. Unless it is said below, a deep level stays put while those edges move, so its depth changes by that edge's shift.", "At the level (0/−1) the hole is localised on a pair of Cu that were 3.19 Å apart. Its energy is taken from the orbital that it empties, in the distorted cell with that orbital filled, since r²SCAN would spread it out, and moves with the valence-band top from r²SCAN to HSE06. It isn't known whether the defect can turn positive, since no starting structure put a second hole into the first one's distortion.", "At a charge of −1, it has 1 Si at 1.68 Å, 2 Cu at 2.00 Å and 1 Cd at 2.21 Å, where Se had 1 Si at 2.28 Å, 2 Cu at 2.44 Å and 1 Cd at 2.63 Å, and lies 0.3 Å off the site. At a charge of 0 the defect has the localised hole. It is shared by two Cu, which close from 3.19 to 2.77 Å and hold 34% of its orbital each.", "These energies put the crystal 14 meV per atom above its competing phases of other formulas, which is within the functional's error, so it is taken as level with them, which narrows the chemical potentials' range or fixes them.", "At a charge of 0 the defect can capture an electron from the conduction-band bottom, which frees 1.53 eV. The atoms then move, by 4.5 amu^½ Å in mass-weighted distance, and give 0.17 eV to phonons, so the emission peaks at 1.36 eV. Of that relaxation, 0.06 eV is the correction for the cell's size, mostly for the ions' polarisation beyond it. The motion and its forces are only those within the cell. By the forces that set off that motion, the phonons' mean energy is 46 meV, and so the Huang–Rhys factor is 3.8. That makes the band 0.21 eV wide at half its height in the cold, and 0.25 eV at 300 K. The two states' parabolas cross 2.7 eV up, which is the classical barrier to capture without light. Any error in HSE06's gap passes into these energies. Stiff modes rule the phonons' mean energy, and far softer ones the atoms' motion, so that Huang–Rhys factor can't be trusted. In our tests in GaN, this method's emission peaks were 0.15 to 0.9 eV too low."]}, "run_times": {"this_property": ["Our DFT code, r²SCAN single point (8 atoms, 60 k-points): 7 s on 4 vCPUs (AMD EPYC 9R45).", "Our DFT code, HSE06 single point with band energies (8 atoms, 100 k-points, bands at 3 k-points): 95 s on 16 vCPUs (AMD EPYC).", "Our DFT code, r²SCAN single point with band energies (8 atoms, 128 k-points, bands at 4 k-points): 14 s on 4 vCPUs (AMD EPYC).", "Our DFT code, r²SCAN DFPT Γ-point phonons, permittivity and Born charges with their ground state (8 atoms, 128 k-points, further k-points of its own for the field's response): 3.9 min on 16 vCPUs (Intel Xeon).", "pydefect, finite-size charge corrections, 14 runs: 1 to 3 s each on 4 vCPUs, summing to 28 s.", "Its runs, timed or not, include those on the perfect crystal, and any on an element, but not those behind its hull of competing phases."]}}